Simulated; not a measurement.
{"material": "amorphous Ti₀.₈In₀.₂O₁.₃₈N₀.₃₅ on Si", "family": "amorphous insulators on silicon, germanium and other cubic channels", "design": {"channel": "Si", "host": "Ti", "guest": "In", "share": 0.2, "nitrogen": 0.2}, "what": "one periodic stack of amorphous Ti₀.₈In₀.₂O₁.₃₈N₀.₃₅ and Si(001), with two interfaces", "formula": "In9Ti36N19O73Si88", "method": "A stack is periodic, with two abrupt interfaces on Si(001), and has no native oxide, interlayer, hydrogen or fixed charge. The insulator has just enough extra anions to take the electrons of the faces' cut bonds. The insulator was melted and quenched between the faces by the learned potential PET-MAD, with every mass set to 25 u, under restraints that keep the channel whole, its back bonds free of anions, the anions apart and the film unpolarised. Then r²SCAN relaxed it for up to about eight steps at one k-point, with the channel's inner planes held, and lined up the two sides by the potentials at their atoms. The insulator's edges are medians over 6 cells of the glass alone, which PET-MAD quenched and r²SCAN relaxed. They are from PBE0 with 1/ε∞ of exact exchange, in one snapshot of PET-MAD's zero-point and 300 K vibrations. The channel's edges are HSE06's at r²SCAN's lattice, with the valence edge raised as spin–orbit coupling raises r²SCAN's. The code is our DFT code, but for the channel's lattice and spin–orbit shift and the glass's ε∞, which are VASP's.", "check_against_measurements": {"summary": "This method failed its check, against internal photoemission from one group on 12 channels and photoemission from seven groups on silicon. Between channels, a change in the insulator's conduction edge over the channel's valence edge was 0.68 eV off (root mean square), where 0.5 was allowed and predicting no change gives 0.70. A change of insulator was 0.69 eV off for electrons, against 0.64, and 0.87 for holes, against 0.92. Without silica, both were about twice as far off as predicting no change. Against internal photoemission, the conduction edges of insulators other than silica lay 0.5 eV too low on silicon, on average, and 0.5 eV too high on germanium. Barriers for holes were 0.7 eV too high on average, and Al₂O₃'s and HfO₂'s on silicon 0.9 to 2.3 eV too high. Nine of the alloy channels weren't compared, SiGe among them. The channel's gap, which the barrier for electrons subtracts, is unchecked, as are the density, the permittivity and the bonds.", "properties": {}}, "caveats": ["The potential feels no long-range field, and it sets where the ions near the interface end up, and so the interface's dipole. Melting eight pairs again in r²SCAN moved their mean barriers by up to 0.7 eV, and the standard errors leave that out.", "A stack has a gap if r²SCAN gives it over 0.3 eV at its one k-point. The others are averaged in, and the mean is unsound if they are the majority.", "By our own rule, a cell is partly crystallised if its cations' strongest Bragg peak is over half a perfect crystal's. Glassy ones have 0.15 to 0.4 of it, and some lie between.", "The hybrid's gaps of these glasses can miss those of real films by about 2 eV either way. Silica's is 9.9 eV against a measured 8.9 (Afanas'ev and Stesmans, 2000)."], "against_photoemission": "This very pair wasn't compared. In the check's TiO₂ on Si, the barrier for holes is 1.13 eV above one group's measured value. Nitrogen moves the valence edge, and this design may miss by another amount.", "this_stack": {"electron_barrier_ev": 1.077, "hole_barrier_ev": 1.341, "r2scan_gap_at_one_k_point_ev": 0.347}, "mean_of_all_stacks": {"electron_barrier_ev": null, "hole_barrier_ev": null, "percent_with_a_gap": 40.0}, "partly_crystallised": false, "strongest_bragg_peak_of_the_cations": 0.26, "mean_atom_of_the_channel_faces": {"bonds_to_insulator_anions": 2.0, "bonds_to_insulator_cations": 0.062, "bonds_along_the_face": 0.0, "share_with_under_four_bonds": 0.0}, "largest_force_left_ev_angstrom": 0.143, "quench_ps": 14.1, "structure_from_learned_potential": {"lattice_angstrom": [[10.88, 0.0, 0.0], [0.0, 10.88, 0.0], [0.0, 0.0, 31.13]], "sites_fractional": [["Si", 0.0171, 0.0229, 0.4434], ["Si", 0.2355, 0.2245, 0.4355], ["Si", 0.018, 0.535, 0.4369], ["Si", 0.229, 0.7269, 0.434], ["Si", 0.5073, 0.0404, 0.4392], ["Si", 0.7281, 0.2403, 0.448], ["Si", 0.5325, 0.5127, 0.4374], ["Si", 0.7218, 0.734, 0.4362], ["Si", 0.1228, 0.3782, 0.3961], ["Si", 0.3723, 0.1266, 0.3888], ["Si", 0.1185, 0.8772, 0.3947], ["Si", 0.3751, 0.6142, 0.3945], ["Si", 0.6408, 0.3758, 0.3936], ["Si", 0.8684, 0.1266, 0.4], ["Si", 0.6154, 0.885, 0.3967], ["Si", 0.8746, 0.6358, 0.3924], ["Si", 0.9945, 0.2504, 0.353], ["Si", 0.247, 0.9959, 0.3492], ["Si", 0.9996, 0.7557, 0.3489], ["Si", 0.2494, 0.4949, 0.3499], ["Si", 0.5049, 0.2555, 0.35], ["Si", 0.7497, 0.0012, 0.3524], ["Si", 0.4963, 0.7514, 0.3517], ["Si", 0.7563, 0.5033, 0.3491], ["Si", 0.125, 0.125, 0.3058], ["Si", 0.375, 0.375, 0.3058], ["Si", 0.125, 0.625, 0.3058], ["Si", 0.375, 0.875, 0.3058], ["Si", 0.625, 0.125, 0.3058], ["Si", 0.875, 0.375, 0.3058], ["Si", 0.625, 0.625, 0.3058], ["Si", 0.875, 0.875, 0.3058], ["Si", 0.0, 0.0, 0.2621], ["Si", 0.25, 0.25, 0.2621], ["Si", 0.0, 0.5, 0.2621], ["Si", 0.25, 0.75, 0.2621], ["Si", 0.5, 0.0, 0.2621], ["Si", 0.75, 0.25, 0.2621], ["Si", 0.5, 0.5, 0.2621], ["Si", 0.75, 0.75, 0.2621], ["Si", 0.125, 0.375, 0.2184], ["Si", 0.375, 0.125, 0.2184], ["Si", 0.125, 0.875, 0.2184], ["Si", 0.375, 0.625, 0.2184], ["Si", 0.625, 0.375, 0.2184], ["Si", 0.875, 0.125, 0.2184], ["Si", 0.625, 0.875, 0.2184], ["Si", 0.875, 0.625, 0.2184], ["Si", 0.0, 0.25, 0.1747], ["Si", 0.25, 0.0, 0.1747], ["Si", 0.0, 0.75, 0.1747], ["Si", 0.25, 0.5, 0.1747], ["Si", 0.5, 0.25, 0.1747], ["Si", 0.75, 0.0, 0.1747], ["Si", 0.5, 0.75, 0.1747], ["Si", 0.75, 0.5, 0.1747], ["Si", 0.125, 0.125, 0.1311], ["Si", 0.375, 0.375, 0.1311], ["Si", 0.125, 0.625, 0.1311], ["Si", 0.375, 0.875, 0.1311], ["Si", 0.625, 0.125, 0.1311], ["Si", 0.875, 0.375, 0.1311], ["Si", 0.625, 0.625, 0.1311], ["Si", 0.875, 0.875, 0.1311], ["Si", 0.0029, 0.9931, 0.0866], ["Si", 0.2478, 0.2529, 0.0869], ["Si", 0.9984, 0.499, 0.0876], ["Si", 0.2546, 0.7467, 0.0861], ["Si", 0.4988, 0.9971, 0.0867], ["Si", 0.7524, 0.2475, 0.0873], ["Si", 0.4993, 0.4953, 0.0859], ["Si", 0.7481, 0.7546, 0.0877], ["Si", 0.1133, 0.3684, 0.0428], ["Si", 0.3725, 0.1248, 0.0449], ["Si", 0.1364, 0.8758, 0.0419], ["Si", 0.366, 0.6107, 0.0408], ["Si", 0.6326, 0.3739, 0.0427], ["Si", 0.8651, 0.1083, 0.0449], ["Si", 0.6223, 0.8721, 0.0415], ["Si", 0.8781, 0.6325, 0.0465], ["Si", 0.0019, 0.2154, 0.0022], ["Si", 0.229, 0.03, 0.9966], ["Si", 0.0257, 0.7323, 0.0008], ["Si", 0.2088, 0.509, 0.9945], ["Si", 0.5216, 0.2253, 0.0024], ["Si", 0.7254, 0.0137, 0.9934], ["Si", 0.5197, 0.716, 0.0017], ["Si", 0.7439, 0.5225, 0.0007], ["O", 0.303, 0.9908, 0.9534], ["N", 0.1095, 0.1181, 0.9817], ["O", 0.6889, 0.9771, 0.5444], ["O", 0.2163, 0.2027, 0.9082], ["O", 0.7347, 0.1114, 0.7886], ["N", 0.1919, 0.7951, 0.5362], ["O", 0.2152, 0.0286, 0.5299], ["In", 0.3643, 0.4475, 0.7839], ["O", 0.2625, 0.6359, 0.7997], ["Ti", 0.2144, 0.3621, 0.521], ["O", 0.4395, 0.1559, 0.883], ["Ti", 0.0473, 0.1676, 0.9178], ["In", 0.337, 0.7793, 0.6645], ["O", 0.7535, 0.6753, 0.8059], ["O", 0.2842, 0.3027, 0.6912], ["N", 0.7739, 0.2847, 0.499], ["In", 0.7544, 0.1671, 0.5543], ["O", 0.9309, 0.4785, 0.4737], ["O", 0.4609, 0.7647, 0.9576], ["Ti", 0.3431, 0.1468, 0.7052], ["N", 0.1258, 0.6306, 0.4606], ["Ti", 0.1225, 0.2182, 0.7704], ["Ti", 0.0379, 0.3084, 0.5937], ["O", 0.7472, 0.1854, 0.7079], ["O", 0.2446, 0.0339, 0.8438], ["O", 0.9335, 0.6765, 0.6407], ["Ti", 0.1364, 0.9409, 0.7127], ["N", 0.258, 0.5181, 0.5419], ["In", 0.2838, 0.1006, 0.5907], ["Ti", 0.1239, 0.2801, 0.6764], ["O", 0.7489, 0.843, 0.6733], ["O", 0.1514, 0.1198, 0.7075], ["O", 0.6296, 0.3814, 0.7509], ["N", 0.3133, 0.2719, 0.4802], ["O", 0.7031, 0.74, 0.5936], ["O", 0.4746, 0.7879, 0.5342], ["Ti", 0.5633, 0.3238, 0.8606], ["Ti", 0.8996, 0.8036, 0.6882], ["In", 0.3725, 0.8717, 0.7665], ["Ti", 0.8301, 0.903, 0.5189], ["Ti", 0.1401, 0.6376, 0.5251], ["O", 0.8506, 0.4775, 0.8752], ["O", 0.9667, 0.2793, 0.877], ["N", 0.4959, 0.8239, 0.6308], ["O", 0.2917, 0.1751, 0.7671], ["In", 0.4181, 0.0882, 0.8094], ["O", 0.0122, 0.5924, 0.5591], ["Ti", 0.8712, 0.0211, 0.7855], ["Ti", 0.7771, 0.272, 0.6604], ["O", 0.0343, 0.6763, 0.7938], ["Ti", 0.1797, 0.6648, 0.85], ["N", 0.9264, 0.2436, 0.9556], ["N", 0.8035, 0.4339, 0.6839], ["O", 0.7714, 0.794, 0.4803], ["N", 0.131, 0.1735, 0.6224], ["O", 0.5878, 0.6174, 0.6836], ["Ti", 0.0959, 0.6102, 0.6601], ["Ti", 0.8882, 0.7491, 0.7844], ["In", 0.8895, 0.8842, 0.9048], ["O", 0.4277, 0.9066, 0.8799], ["O", 0.5403, 0.232, 0.8104], ["O", 0.9141, 0.0641, 0.5763], ["O", 0.0362, 0.3069, 0.7278], ["Ti", 0.343, 0.891, 0.516], ["N", 0.5886, 0.1676, 0.4571], ["Ti", 0.2755, 0.4724, 0.6016], ["N", 0.0229, 0.0951, 0.7938], ["Ti", 0.9959, 0.4126, 0.8394], ["O", 0.252, 0.3007, 0.572], ["O", 0.5121, 0.4319, 0.4809], ["O", 0.7696, 0.9659, 0.9481], ["Ti", 0.7239, 0.6023, 0.8569], ["O", 0.6288, 0.6177, 0.9906], ["Ti", 0.5141, 0.2718, 0.6162], ["O", 0.3129, 0.9633, 0.6991], ["O", 0.5897, 0.6814, 0.8798], ["Ti", 0.6337, 0.7415, 0.6478], ["Ti", 0.6371, 0.2135, 0.7533], ["Ti", 0.3378, 0.3184, 0.9204], ["O", 0.4327, 0.0047, 0.4819], ["O", 0.6252, 0.6257, 0.4492], ["O", 0.5919, 0.344, 0.6642], ["O", 0.4215, 0.9856, 0.5687], ["O", 0.8705, 0.3357, 0.5808], ["O", 0.9782, 0.961, 0.6767], ["Ti", 0.1053, 0.9531, 0.825], ["Ti", 0.829, 0.3438, 0.9167], ["O", 0.9035, 0.4357, 0.7943], ["Ti", 0.9996, 0.0549, 0.6263], ["O", 0.9012, 0.8989, 0.8263], ["O", 0.92, 0.8126, 0.5565], ["O", 0.957, 0.7851, 0.9587], ["O", 0.7869, 0.5479, 0.5487], ["Ti", 0.4846, 0.2712, 0.4964], ["N", 0.8203, 0.4778, 0.9572], ["N", 0.1629, 0.8846, 0.7702], ["O", 0.4132, 0.3959, 0.8772], ["O", 0.1327, 0.341, 0.8102], ["O", 0.0475, 0.3419, 0.5311], ["O", 0.2588, 0.435, 0.9527], ["O", 0.1254, 0.1278, 0.448], ["O", 0.8829, 0.8928, 0.746], ["O", 0.3138, 0.667, 0.8853], ["O", 0.0811, 0.5408, 0.8724], ["Ti", 0.8646, 0.6646, 0.5812], ["O", 0.2536, 0.624, 0.6325], ["O", 0.6211, 0.1213, 0.9878], ["O", 0.4976, 0.1414, 0.7295], ["N", 0.109, 0.4246, 0.6318], ["O", 0.9393, 0.2235, 0.6488], ["O", 0.4128, 0.1592, 0.6408], ["O", 0.8425, 0.7084, 0.8876], ["O", 0.342, 0.7165, 0.7286], ["In", 0.9563, 0.595, 0.9261], ["O", 0.4269, 0.4215, 0.6122], ["Ti", 0.0879, 0.9264, 0.545], ["Ti", 0.6442, 0.4651, 0.6997], ["In", 0.9326, 0.4764, 0.7315], ["Ti", 0.5494, 0.878, 0.5731], ["O", 0.4505, 0.2787, 0.9613], ["N", 0.1267, 0.7759, 0.6903], ["Ti", 0.1674, 0.6867, 0.748], ["Ti", 0.4507, 0.7513, 0.8992], ["O", 0.6805, 0.283, 0.9013], ["O", 0.1165, 0.8158, 0.8612], ["O", 0.6302, 0.4611, 0.8416], ["O", 0.3182, 0.8067, 0.4642], ["O", 0.6783, 0.1982, 0.6138], ["N", 0.1104, 0.5512, 0.7152], ["O", 0.8779, 0.6751, 0.7285], ["N", 0.967, 0.9729, 0.492], ["Ti", 0.872, 0.4164, 0.5254], ["N", 0.1012, 0.6104, 0.9786], ["Ti", 0.333, 0.0401, 0.8969], ["O", 0.0133, 0.0233, 0.8924], ["O", 0.1163, 0.9439, 0.6039], ["O", 0.5131, 0.2478, 0.5531]]}, "structure_after_r2scan": {"lattice_angstrom": [[10.88, 0.0, 0.0], [0.0, 10.88, 0.0], [0.0, 0.0, 31.13]], "sites_fractional": [["Si", 0.0234, 0.0227, 0.4441], ["Si", 0.2394, 0.2246, 0.4343], ["Si", 0.028, 0.5422, 0.4374], ["Si", 0.2376, 0.7309, 0.435], ["Si", 0.5146, 0.0405, 0.4372], ["Si", 0.7438, 0.2349, 0.4474], ["Si", 0.5426, 0.5004, 0.4401], ["Si", 0.7268, 0.7265, 0.4368], ["Si", 0.126, 0.3795, 0.3963], ["Si", 0.3762, 0.1262, 0.3874], ["Si", 0.1214, 0.8763, 0.3941], ["Si", 0.3824, 0.6105, 0.3958], ["Si", 0.6466, 0.3713, 0.3921], ["Si", 0.8762, 0.1246, 0.3972], ["Si", 0.6181, 0.8781, 0.3974], ["Si", 0.88, 0.6354, 0.3919], ["Si", 0.9991, 0.2525, 0.3522], ["Si", 0.2481, 0.9965, 0.349], ["Si", 0.0012, 0.7569, 0.3485], ["Si", 0.2519, 0.4969, 0.3506], ["Si", 0.5062, 0.2562, 0.3493], ["Si", 0.7494, 0.9991, 0.3526], ["Si", 0.4977, 0.749, 0.352], ["Si", 0.7587, 0.5042, 0.3492], ["Si", 0.125, 0.125, 0.3058], ["Si", 0.375, 0.375, 0.3058], ["Si", 0.125, 0.625, 0.3058], ["Si", 0.375, 0.875, 0.3058], ["Si", 0.625, 0.125, 0.3058], ["Si", 0.875, 0.375, 0.3058], ["Si", 0.625, 0.625, 0.3058], ["Si", 0.875, 0.875, 0.3058], ["Si", 0.0, 0.0, 0.2621], ["Si", 0.25, 0.25, 0.2621], ["Si", 0.0, 0.5, 0.2621], ["Si", 0.25, 0.75, 0.2621], ["Si", 0.5, 0.0, 0.2621], ["Si", 0.75, 0.25, 0.2621], ["Si", 0.5, 0.5, 0.2621], ["Si", 0.75, 0.75, 0.2621], ["Si", 0.125, 0.375, 0.2184], ["Si", 0.375, 0.125, 0.2184], ["Si", 0.125, 0.875, 0.2184], ["Si", 0.375, 0.625, 0.2184], ["Si", 0.625, 0.375, 0.2184], ["Si", 0.875, 0.125, 0.2184], ["Si", 0.625, 0.875, 0.2184], ["Si", 0.875, 0.625, 0.2184], ["Si", 0.0, 0.25, 0.1747], ["Si", 0.25, 0.0, 0.1747], ["Si", 0.0, 0.75, 0.1747], ["Si", 0.25, 0.5, 0.1747], ["Si", 0.5, 0.25, 0.1747], ["Si", 0.75, 0.0, 0.1747], ["Si", 0.5, 0.75, 0.1747], ["Si", 0.75, 0.5, 0.1747], ["Si", 0.125, 0.125, 0.1311], ["Si", 0.375, 0.375, 0.1311], ["Si", 0.125, 0.625, 0.1311], ["Si", 0.375, 0.875, 0.1311], ["Si", 0.625, 0.125, 0.1311], ["Si", 0.875, 0.375, 0.1311], ["Si", 0.625, 0.625, 0.1311], ["Si", 0.875, 0.875, 0.1311], ["Si", 0.002, 0.9955, 0.0867], ["Si", 0.2459, 0.2537, 0.0868], ["Si", 0.9967, 0.5015, 0.0877], ["Si", 0.2541, 0.7477, 0.0859], ["Si", 0.4963, 0.9991, 0.0869], ["Si", 0.7504, 0.2505, 0.0872], ["Si", 0.4987, 0.4964, 0.0858], ["Si", 0.7476, 0.7563, 0.0878], ["Si", 0.1115, 0.3711, 0.0434], ["Si", 0.3697, 0.1261, 0.0446], ["Si", 0.1357, 0.8795, 0.0423], ["Si", 0.3656, 0.6121, 0.0407], ["Si", 0.6322, 0.3778, 0.0421], ["Si", 0.8638, 0.1112, 0.0458], ["Si", 0.6198, 0.8737, 0.0426], ["Si", 0.8775, 0.635, 0.0464], ["Si", 0.9975, 0.2217, 0.0017], ["Si", 0.2252, 0.0348, 0.9952], ["Si", 0.0266, 0.7349, 0.0013], ["Si", 0.209, 0.51, 0.9949], ["Si", 0.5194, 0.2282, 0.0031], ["Si", 0.722, 0.0163, 0.9958], ["Si", 0.5187, 0.7198, 0.0019], ["Si", 0.7431, 0.5288, 0.9999], ["O", 0.295, 0.9949, 0.9515], ["N", 0.1068, 0.1262, 0.9827], ["O", 0.7101, 0.9747, 0.5444], ["O", 0.212, 0.2085, 0.9082], ["O", 0.7457, 0.127, 0.7957], ["N", 0.2109, 0.8103, 0.5372], ["O", 0.2229, 0.0405, 0.5286], ["In", 0.4187, 0.5132, 0.7712], ["O", 0.2705, 0.6466, 0.7988], ["Ti", 0.2501, 0.3937, 0.514], ["O", 0.4307, 0.1615, 0.8817], ["Ti", 0.0426, 0.1781, 0.9171], ["In", 0.3785, 0.7776, 0.6669], ["O", 0.7575, 0.6893, 0.8046], ["O", 0.3141, 0.3108, 0.6875], ["N", 0.7978, 0.2734, 0.4971], ["In", 0.7986, 0.1564, 0.5538], ["O", 0.9268, 0.492, 0.4711], ["O", 0.4624, 0.7751, 0.9582], ["Ti", 0.37, 0.1519, 0.7022], ["N", 0.1372, 0.6344, 0.4628], ["Ti", 0.138, 0.2346, 0.7723], ["Ti", 0.0922, 0.3361, 0.5847], ["O", 0.7669, 0.1763, 0.715], ["O", 0.2377, 0.0497, 0.8401], ["O", 0.9591, 0.6863, 0.6423], ["Ti", 0.1723, 0.9441, 0.7065], ["N", 0.2975, 0.5457, 0.5399], ["In", 0.3002, 0.1119, 0.5893], ["Ti", 0.1575, 0.2909, 0.6723], ["O", 0.7593, 0.8506, 0.6659], ["O", 0.185, 0.1166, 0.6894], ["O", 0.6578, 0.3931, 0.7501], ["N", 0.3235, 0.2757, 0.4766], ["O", 0.7369, 0.7311, 0.5883], ["O", 0.4908, 0.8041, 0.5267], ["Ti", 0.5651, 0.3441, 0.8596], ["Ti", 0.9017, 0.8128, 0.6874], ["In", 0.3996, 0.8827, 0.7665], ["Ti", 0.846, 0.8905, 0.5194], ["Ti", 0.1633, 0.6506, 0.5283], ["O", 0.8515, 0.4897, 0.8729], ["O", 0.9653, 0.2917, 0.8776], ["N", 0.5209, 0.8195, 0.6243], ["O", 0.2981, 0.1771, 0.762], ["In", 0.4206, 0.1046, 0.8098], ["O", 0.0596, 0.5991, 0.5705], ["Ti", 0.8752, 0.0359, 0.7798], ["Ti", 0.7934, 0.2557, 0.6646], ["O", 0.0429, 0.6944, 0.7877], ["Ti", 0.1903, 0.6751, 0.8497], ["N", 0.9217, 0.2528, 0.9556], ["N", 0.8264, 0.4233, 0.6807], ["O", 0.7846, 0.7864, 0.4796], ["N", 0.1418, 0.197, 0.6143], ["O", 0.6135, 0.6127, 0.6769], ["Ti", 0.1266, 0.6216, 0.6576], ["Ti", 0.8914, 0.7603, 0.7807], ["In", 0.8882, 0.8944, 0.908], ["O", 0.4171, 0.913, 0.8784], ["O", 0.5429, 0.2504, 0.8097], ["O", 0.9413, 0.0362, 0.5794], ["O", 0.0733, 0.3166, 0.7251], ["Ti", 0.3506, 0.9037, 0.5144], ["N", 0.6085, 0.1591, 0.4533], ["Ti", 0.3164, 0.4875, 0.5989], ["N", 0.0319, 0.1014, 0.7846], ["Ti", 0.9981, 0.4244, 0.8393], ["O", 0.2732, 0.324, 0.5661], ["O", 0.5257, 0.41, 0.481], ["O", 0.7641, 0.9679, 0.9502], ["Ti", 0.7282, 0.6198, 0.8562], ["O", 0.6277, 0.6226, 0.9897], ["Ti", 0.5413, 0.2702, 0.6132], ["O", 0.3547, 0.967, 0.7006], ["O", 0.5943, 0.7036, 0.8782], ["Ti", 0.6585, 0.7353, 0.6399], ["Ti", 0.6525, 0.2256, 0.7574], ["Ti", 0.3386, 0.3211, 0.9203], ["O", 0.4363, 0.0382, 0.482], ["O", 0.6325, 0.6165, 0.4508], ["O", 0.6103, 0.3304, 0.6659], ["O", 0.4307, 0.9891, 0.5666], ["O", 0.9273, 0.3084, 0.5721], ["O", 0.0075, 0.9498, 0.6767], ["Ti", 0.1095, 0.9579, 0.817], ["Ti", 0.828, 0.356, 0.9161], ["O", 0.9197, 0.4445, 0.7909], ["Ti", 0.0244, 0.064, 0.6297], ["O", 0.9207, 0.9111, 0.8189], ["O", 0.9524, 0.7998, 0.5521], ["O", 0.9617, 0.7914, 0.959], ["O", 0.8324, 0.5301, 0.5539], ["Ti", 0.4909, 0.2414, 0.4947], ["N", 0.8207, 0.4909, 0.9555], ["N", 0.183, 0.8924, 0.7649], ["O", 0.4174, 0.4057, 0.8797], ["O", 0.1372, 0.3431, 0.8153], ["O", 0.0846, 0.3856, 0.5198], ["O", 0.2571, 0.4358, 0.953], ["O", 0.1316, 0.1262, 0.4471], ["O", 0.8663, 0.8993, 0.742], ["O", 0.3202, 0.6703, 0.8862], ["O", 0.0819, 0.5558, 0.8706], ["Ti", 0.9007, 0.6599, 0.5832], ["O", 0.2952, 0.6265, 0.6328], ["O", 0.6197, 0.1247, 0.9895], ["O", 0.5175, 0.1553, 0.7299], ["N", 0.1454, 0.4365, 0.6308], ["O", 0.9467, 0.1973, 0.6554], ["O", 0.434, 0.1602, 0.6375], ["O", 0.8486, 0.7219, 0.8863], ["O", 0.3822, 0.718, 0.7321], ["In", 0.9605, 0.6044, 0.9252], ["O", 0.4654, 0.423, 0.6073], ["Ti", 0.1014, 0.9408, 0.5492], ["Ti", 0.6672, 0.4608, 0.696], ["In", 0.953, 0.4827, 0.7277], ["Ti", 0.5614, 0.8874, 0.5684], ["O", 0.4505, 0.2796, 0.9611], ["N", 0.1782, 0.7801, 0.6863], ["Ti", 0.1827, 0.7006, 0.7477], ["Ti", 0.4525, 0.763, 0.8997], ["O", 0.679, 0.2973, 0.9002], ["O", 0.1301, 0.8274, 0.8569], ["O", 0.6289, 0.4824, 0.8401], ["O", 0.3239, 0.8257, 0.461], ["O", 0.7077, 0.2055, 0.6101], ["N", 0.1251, 0.5669, 0.713], ["O", 0.882, 0.6795, 0.7256], ["N", 0.9705, 0.9804, 0.493], ["Ti", 0.8972, 0.4069, 0.5211], ["N", 0.1026, 0.6136, 0.9796], ["Ti", 0.3209, 0.0465, 0.8946], ["O", 0.0068, 0.0329, 0.894], ["O", 0.1551, 0.962, 0.6061], ["O", 0.5175, 0.2319, 0.5513]]}, "definitions": "The barrier for holes is the channel's valence edge less the insulator's, and that for electrons is the insulator's conduction edge less the channel's. By our own rule, the glass's valence edge passes over one filled level for every 20 anions, which in oxides usually puts it 0.2 to 0.7 eV under the highest, and with nitrogen can put it further. Its conduction edge passes over up to as many empty levels that are spread over fewer than ten atoms.", "notes_on_the_results": {"why_null": "Most of this design's stacks have no gap, so charge can cross their interfaces and pin the line-up. The mean barriers are left null, as are those of each stack with no gap."}, "run_times": ["r²SCAN and HSE06 on the channel's crystal in our DFT code (8 atoms): 26 s on 16 vCPUs (Intel Xeon).", "melt, quench and vibrations of the glass with PET-MAD, 6 runs (109 atoms): 823 to 2,716 s each on 4 vCPUs (AMD EPYC, Intel Xeon).", "r²SCAN relaxation of the glass in our DFT code, 6 runs (109 atoms): 201 to 490 s each on 16 vCPUs (AMD EPYC, Intel Xeon).", "levels of the glass in our DFT code, once with HSE06 and twice with dielectric-dependent PBE0, 6 runs (109 atoms): 264 to 1,374 s each on 16 vCPUs (AMD EPYC, Intel Xeon).", "melt and quench of the insulator on the channel with PET-MAD, 10 runs (225 atoms): 664 to 1,146 s each on 16 vCPUs (AMD EPYC, Intel Xeon).", "r²SCAN relaxation of the stack in our DFT code, 10 runs (225 atoms): 151 to 604 s each on 16 vCPUs (AMD EPYC, Intel Xeon)."]}